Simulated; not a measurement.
{"formula": "ZrSeS", "space_group": "P3m1", "property": "one free layer's structure and bands, and the energy to peel it off the crystal", "method": {"name": "r²SCAN+rVV10, with HSE06 for the gap that is marked so", "program": "dft", "known_error": "In our tests its exfoliation energies lay within the wide scatter of measurements for three crystals and 35% under the one measurement for a fourth, the gaps of 11 monolayers were on average a fifth narrower than tunnelling spectra give on a substrate (which itself narrows them), and the ionisation energies of three dichalcogenides were within 0.15 eV of the usual values on a substrate, so that with the narrow gaps their affinities came out 0.4 to 0.6 eV too large, while wide-gap BN's ionisation energy was 1.5 eV too small. Those tests were all without HSE06."}, "notes": ["The layer is polar, so its ionisation energies and affinities are for its lower face and then its upper one, by the heights in its structure.", "The layer's values leave out spin–orbit coupling.", "The shortest contact between the crystal's layers is Se–S.", "The layer was relaxed with about 14 Å of vacuum between its images, keeping its symmetry, and wasn't tested for distortions or unstable vibrations. Its cell is converged to about 0.3% by its stress, with any steps made between relaxations in fixed cells.", "The space group and the ground state are the bulk crystal's, as are the sizes of the errors in the later notes, though their warnings about the method hold for the layer too."], "caution": "Some of these results are doubtful; see the notes after them.", "structure": {"free_layer": {"layer_group_in_its_standard_setting": "p3m1", "cell": {"a": 3.731, "b": 3.731, "gamma": 120.0}, "columns": ["element", "x", "y", "height_Å"], "atoms": [["Zr", 0.0, 0.0, -0.116], ["Se", 0.6667, 0.3333, 1.503], ["S", 0.3333, 0.6667, -1.503]], "relaxed_in": "r²SCAN+rVV10"}, "bulk_crystal": {"cell": {"a": 3.731, "c": 6.029}, "sites": [["Zr", "1a", 0, 0, 0], ["Se", "1b", "1/3", "2/3", 0.2686], ["S", "1c", "2/3", "1/3", 0.7697]], "relaxed_in": "r²SCAN+rVV10", "starting_structure": "a calculated one from the Materials Project"}}, "values": {"exfoliation_energy_meV_per_Å2": 18.4, "exfoliation_energy_meV_per_atom": 74, "layer_band_gap_eV": 1.05, "layer_gap_is_direct": false, "layer_least_direct_gap_eV": 1.58, "layer_valence_top_at": "Γ", "layer_conduction_bottom_at": "M", "layer_band_gap_hse06_eV": 1.47, "layer_ionisation_energy_eV": [6.17, 6.25], "layer_electron_affinity_eV": [5.12, 5.2], "layer_step_in_vacuum_level_eV": 0.08, "layer_magnetic_order": "none", "layer_thickness_between_outermost_nuclei_Å": 3.01, "layer_strain_when_freed_percent": 0.0, "layer_spacing_in_the_crystal_Å": 6.03, "shortest_contact_between_layers_Å": 3.71}, "ground_state": {"method": "r²SCAN+rVV10", "program": "dft", "energy_above_hull_meV_per_atom": 0, "magnetic_order": "none"}, "notes_on_the_results": {"notes": ["Where the edges lie is less sure than the gap, since other valleys may come close.", "In HSE06, by the DFT code, at the same positions and without spin–orbit coupling or a dipole correction, the layer's gap is 1.47 eV, indirect by 0.61 eV. The crystal's gap in HSE06 is 1.32 eV.", "The remaining notes are on the crystal's structure and ground state.", "At its size, the gap in r²SCAN+rVV10 is typically 20 to 40% too narrow, by our tests, and can be under half the real one."]}, "run_times": {"this_property": ["r²SCAN+rVV10 single point, 7 runs (3 atoms): from 4 s to 15 s (both of those: 486 k-points) on 4 vCPUs (AMD EPYC), summing to 59 s.", "r²SCAN+rVV10 relaxation in a fixed cell, 2 runs (3 atoms, 81 k-points, cell with vacuum): 6 s (3 steps) and 8 s (4 steps) on 4 vCPUs (AMD EPYC).", "r²SCAN+rVV10 single point with band energies, 2 runs (3 atoms, 36 k-points, cell with vacuum): 8 s (bands at 11 k-points) and 9 s (bands at 38 k-points) on 4 vCPUs (AMD EPYC).", "HSE06 single point with band energies, 2 runs (3 atoms, bands at 1 k-point): 15 s (98 k-points, cell with vacuum) and 16 s (243 k-points) on 16 vCPUs (AMD EPYC).", "Together these used 14 vCPU-minutes."]}}